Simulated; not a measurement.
{"formula": "CuSe6Br2", "space_group": "P-1", "property": "refractive index and optical absorption", "method": {"name": "r²SCAN+rVV10 by independent particles, moved to HSE06's gap, without excitons, local fields, phonons or spin–orbit coupling", "program": "dft", "known_error": "We have no test on magnets, and in our tests on 54 other crystals with direct gaps over 1.2 eV, it missed the refractive index measured below the gap by 3% on average."}, "notes": ["The onsets share the error of HSE06's gap. In our tests on 44 magnetic insulators of 3d metals, HSE06 missed the measured gap, mostly an edge of absorption, by 0.7 eV on average, and was usually too wide.", "The remaining notes are on the crystal's structure and ground state.", "r²SCAN binds monovalent Cu in halides too weakly against divalent Cu and the metal, by 0.3 to 0.5 eV for each Cu atom in our tests against measurement. So it makes the real CuCl, CuBr and CuI unstable, and halides with less Cu too stable.", "Without a U, the gap in r²SCAN+rVV10 of a compound with moments on an open d shell can be several times too narrow.", "r²SCAN+rVV10 can choose the wrong magnetic order, or give one to a crystal that really has none."], "caution": "Some of these results are doubtful; see the notes after them.", "values": {"refractive_index_at_long_wavelengths": 2.96, "electronic_permittivity": 8.78, "refractive_index_at_589_nm": 2.94, "refractive_index_at_589_nm_by_polarisation": {"at 16° from a": 2.48, "at 28° from c": 3.04, "at 45° from b": 3.26}, "birefringence_at_long_wavelengths": 0.729, "birefringence_at_589_nm": 0.782, "abbe_number": null, "onset_of_direct_absorption_at_1_per_μm_eV": 1.25, "onset_above_band_gap_eV": 0.03, "onset_of_direct_absorption_at_10_per_μm_eV": 1.3, "direct_absorption_at_589_nm_per_μm": 8.2, "efficiency_of_an_ideal_solar_cell_0.5_μm_thick_by_direct_absorption_percent": 31.9}, "structure": {"cell": {"a": 4.142, "b": 7.721, "c": 7.976, "alpha": 66.62, "beta": 88.51, "gamma": 83.26}, "sites": [["Cu", "1a", 0, 0, 0], ["Se", "2i", 0.087, 0.5177, 0.7646], ["Se", "2i", 0.1517, 0.7265, 0.2827], ["Se", "2i", 0.1649, 0.2226, 0.4834], ["Br", "2i", 0.4319, 0.8519, 0.8693]], "relaxed_in": "r²SCAN+rVV10", "starting_structure": "a calculated one, made by putting other elements into a structure from the Materials Project or the Crystallography Open Database and relaxing it with the learned potential PET-OMat"}, "ground_state": {"method": "r²SCAN+rVV10", "program": "dft", "energy_above_hull_meV_per_atom": 9, "magnetic_order": "antiferromagnetic"}, "notes_on_the_results": {"notes": ["Every transition is moved up by 0.71 eV, which makes the least direct gap 1.25 eV, as in HSE06. The band gap in HSE06 is 1.22 eV, and without phonons nothing is absorbed between the two.", "The transition across r²SCAN+rVV10's least direct gap is weak: its Kane energy 2|p|²/m is 0.02 eV, as a mean over polarisations. The first transition at that point whose mean Kane energy is 1 eV or more lies 2.87 eV higher. But absorption is strong just above that gap, so the transition across the least direct gap doesn't describe the edge.", "The polarisations' onsets lie close together: their spread, from where one reaches 1 per μm to where all do, is 0.02 eV.", "Up to 8 eV, the mean ε₂, smoothed by 0.1 eV, has peaks of 8.0 at 1.4 eV and 11 at 4.3 eV.", "Light of 589 nm lies above the direct gap, so the index there is the real part of a complex one, which we haven't tested and which can change fast with the wavelength. The mean index rises by 0.1110 from 656 to 486 nm, for an Abbe number of 17.5, which doesn't count, since the crystal absorbs at or near those wavelengths.", "Sunlight (AM1.5G) offers 39.2 mA/cm² above the band gap of 1.22 eV, of which a film 500 nm thick on a mirror, with no reflection at its front, absorbs 37.6. With only the radiative loss of a perfect absorber with that gap, a film's efficiency would be 31.9%. That is as uncertain as the absorption near the edge.", "The shift exceeds the gap that it corrects, so the strength of the absorption near the edge is uncertain. Where that absorption is strong, the index is uncertain too, even at long wavelengths. In a magnet one shift for all transitions is crude, and those within an ion's own shell, which colour many such crystals, are missing. Local fields would lower the index and the absorption most for light polarised perpendicular to its chains."]}, "run_times": {"this_property": ["HSE06 single point with band energies (18 atoms, 20 k-points, bands at 15 k-points, spin-polarised): 94 s on 16 vCPUs (Intel Xeon).", "r²SCAN+rVV10 single point with independent-particle optics (18 atoms, 96 k-points, 213 bands, k·p interpolation between the k-points, spin-polarised): 2.6 min on 16 vCPUs (Intel Xeon).", "r²SCAN+rVV10 single point with independent-particle optics (18 atoms, 96 k-points, 1 k-point for the optics, 28 empty bands, spin-polarised): 1.8 min on 16 vCPUs (Intel Xeon).", "Together these used 96 vCPU-minutes."]}}